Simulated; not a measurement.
{"formula": "Ca2ScPd9", "space_group": "P4/mmm", "property": "plasma frequency and Fermi velocity", "method": {"name": "r²SCAN", "program": "The DFT code and BoltzTraP2 26.3.1", "known_error": "In our tests on 28 metals, its plasma frequencies missed the measured ones by 13% in the median and were mostly too high, most of all in the magnets Fe and FeSn, at 1.7 and 2.6 times the measured."}, "notes": ["BoltzTraP2 interpolated the bands from 4416 irreducible k-points. The sums over the Fermi surface are at 300 K, without spin–orbit coupling. The plasma frequency is Drude's, unscreened. All electrons are taken to have one mean free path λ, which isn't calculated. Correlations that make electrons heavier are left out."], "values": {"plasma_frequency_eV": 4.02, "rms_fermi_velocity_1e5_m_per_s": 3.87, "resistivity_times_mean_free_path_1e-16_ohm_m2": 14.5, "lowest_plasma_frequency_eV": 3.87, "highest_plasma_frequency_eV": 4.1, "resistivity_times_mean_free_path_along_best_axis_1e-16_ohm_m2": 14.3, "resistivity_times_mean_free_path_along_worst_axis_1e-16_ohm_m2": 15.0}, "structure": {"cell": {"a": 4.056, "c": 12.127}, "sites": [["Ca", "2g", 0, 0, 0.3297], ["Sc", "1a", 0, 0, 0], ["Pd", "1c", 0.5, 0.5, 0], ["Pd", "2e", 0, 0.5, 0.5], ["Pd", "2h", 0.5, 0.5, 0.3293], ["Pd", "4i", 0, 0.5, 0.1564]], "relaxed_in": "r²SCAN", "starting_structure": "a calculated one from the Alexandria database"}, "ground_state": {"method": "r²SCAN", "program": "dft", "energy_above_hull_meV_per_atom": 33, "magnetic_order": "none"}, "notes_on_the_results": {"notes": ["The plasma frequency is 4.10 eV in the ab plane and 3.87 along c, with a root mean square of 4.02. On their own k-mesh, these sums have 0.69 states per eV and atom at the Fermi level.", "The resistivity times λ is 14.3 × 10⁻¹⁶ Ω m² in the ab plane and 15.0 along c, with a harmonic mean of 14.5."]}, "run_times": {"this_property": ["r²SCAN single point with band energies (12 atoms, 256 k-points, bands at 50 k-points): 15 s on 4 vCPUs (AMD EPYC).", "r²SCAN single point with band energies, 17 runs (12 atoms, 256 k-points): from 12 s (bands at 112 k-points) to 37 s (bands at 736 k-points) on 16 vCPUs, summing to 6.7 min.", "BoltzTraP2, band interpolation and Boltzmann transport, 5 runs (12 atoms): from 5 s (9 bands, 50 irreducible k-points) to 22 s (10 bands, 1,683 irreducible k-points) on 4 vCPUs (AMD EPYC), summing to 49 s.", "BoltzTraP2, band interpolation and Boltzmann transport (12 atoms, 10 bands, 4,416 irreducible k-points): 94 s on 32 vCPUs (Intel Xeon).", "Together these used 2.7 vCPU-hours."]}}